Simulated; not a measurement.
{"material": "amorphous In₆₀Sn₄₀ oxide", "family": "amorphous oxide semiconductors", "design": {"base": "Sn", "second": "In", "second_percent": 60, "third": null, "third_percent": 0, "fourth": null, "fourth_percent": 0}, "nominal_atomic_percent": {"In": 22.22, "O": 62.96, "Sn": 14.81}, "method": "The learned potential PET-MAD-S 1.6 cooled 6 melts of about 99 atoms (starting temperature 3400 to 4000 K) at 76 to 250 K/ps, with its pressure corrected to DFT's, to 45% of their starting temperature, and then to 300 K in a few ps. r²SCAN+rVV10 then relaxed each glass's atoms and volume at 0 K. Springs kept the hot anions from pairing. So fast a quench leaves more disorder than a real glass has, and the composition may really crystallise or unmix. VASP then calculated the cells in r²SCAN+rVV10 at one k-point, without spin. A cell counts as relaxed if no force is over 0.15 eV/Å. A learned potential proposes how the ions follow a strain or a field, and directions in which it slides are pinned. That can leave one cell's modulus a fifth too high. The moduli are Voigt's averages, an upper bound. Neighbours are counted within 1.32 times the cation's usual distance to its three nearest anions, and their means are over the cations. The mean bond length averages each kind of bond's median. The formation energy is from the elements' crystals and molecules, whose runs had their own cutoff and k-meshes, with no correction. The electrons' responses are plain r²SCAN's. ε∞ is from our DFT code, by perturbation theory on a 3×3×3 mesh, with the cells as VASP had relaxed them. The ions' part of κ is VASP's, with Born charges from a finite field at one k-point. The spectrum is VASP's, of independent electrons on a 3×3×3 mesh, with the empty bands raised by HSE06's shift. Tauc's line is fitted where α is 30,000 to 200,000 per cm, and no gap is given where it ends well below the cells' lowest transitions. The index is at 633 nm, from our DFT code's ε∞, with that spectrum's dispersion.", "check_against_measurements": {"summary": "Against measurements on dense films and bulk glasses of oxides and oxynitrides, this method's mean error, and its root-mean-square error in a change, were: density 1% low and 5% (45 cases); Young's modulus 18% low and 21% (29 cases); index 1% high and 3% (34 cases); dielectric constant κ 3% low and 37% (76 cases); Tauc gap 13% low and 23% (31 cases, and 1 with no value). Over amorphous materials of all sorts, they were 1% high and 2% for 50 bond lengths, and 1% high and 13% for 53 coordination numbers. No formation energy or thermal conductivity was compared. Those cases had ε∞ from VASP's finite field at one k-point, so the index and κ with our DFT code's ε∞ haven't been compared with measurements.", "properties": {"density": {"bar": "met", "least_change_taken_as_resolved": "12%"}, "Young's modulus": {"bar": "missed, with an error in a change of 21% (23% among films), against a bar of 11% and 64% for predicting no change", "least_change_taken_as_resolved": "26%"}, "refractive index": {"bar": "missed, with an error in a change of 4.1% among films, against a bar of 3.5% and 19% for predicting no change", "least_change_taken_as_resolved": "7%"}, "dielectric constant κ": {"bar": "missed, with an error in a change of 37% (45% among films), against a bar of 15% and 90% for predicting no change", "least_change_taken_as_resolved": "57%"}, "mean bond length": {"bar": "missed, with an error in a change of 2.7% among films, against a bar of 2% and 22% for predicting no change", "least_change_taken_as_resolved": "4%"}, "mean coordination number": {"bar": "missed, with an error in a change of 13% (15% among films), against a bar of 10% and 69% for predicting no change", "least_change_taken_as_resolved": "17%"}}}, "density_g_per_cm3": {"mean": 6.801, "standard_error": 0.032, "cells": 6}, "youngs_modulus_gpa": {"mean": 121.216, "standard_error": 4.808, "cells": 6}, "refractive_index": {"mean": 2.176, "standard_error": 0.008, "cells": 4}, "static_dielectric_constant": {"mean": 16.346, "standard_error": 0.386, "cells": 4}, "mean_coordination": {"mean": 5.8, "standard_error": 0.026, "cells": 6}, "mean_bond_length_angstrom": {"mean": 2.127, "standard_error": 0.003, "cells": 6}, "formation_energy_ev_per_atom": {"mean": -1.781, "standard_error": 0.008, "cells": 6}, "reuss_lower_bound_on_youngs_modulus_gpa": 110.415, "neighbours": {"In": {"O": {"number": 5.826, "median_distance_angstrom": 2.168}}, "O": {"In": {"number": 2.056, "median_distance_angstrom": 2.168}, "Sn": {"number": 1.356, "median_distance_angstrom": 2.065}}, "Sn": {"O": {"number": 5.761, "median_distance_angstrom": 2.065}}}, "notes_on_the_results": {"remarks": ["2 of the 6 melts showed Bragg peaks at first, and ended amorphous only when cooled again, faster.", "HSE06's highest filled and lowest empty levels at Γ, which may be a defect's, lie 2.04, 2.03, 2.11, 2.36 eV apart in the cells. It puts the six levels on each side of the gap 1.09 eV further apart, on average, than r²SCAN does.", "No Tauc gap is given, since the fitted line ends below the cells' lowest transitions.", "The cells' own indices are 2.173, 2.189, 2.188, 2.153, and those cells' mean density is 6.773 g/cm³."]}, "run_times": ["r²SCAN response to a field in our DFT code, 4 runs (97 to 100 atoms): 28 s each on one H100."]}